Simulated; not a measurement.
{"formula": "Sc5PTe4", "space_group": "R-3m", "property": "Bader charges", "method": {"name": "r²SCAN, with Bader's analysis of the density", "program": "our DFT code", "known_error": "In our tests on over 100 crystals, our DFT code's and VASP's mean charges of an element differed by 0.01 e in the median, and by about 0.3 e at most, in perchlorates, where our DFT code's match a calculation with all the electrons."}, "notes": ["Sites are numbered by element in the order of the structure's list, and are given only where an element's atoms differ by 0.05 e or more.", "A Bader charge is not an oxidation state: in a salt it's usually smaller, and in an alloy it also counts how the atoms share the space.", "Our own script averages the atoms' charges, and gives any maximum of the density on a bond between two like atoms of a non-metal or metalloid to those atoms.", "Electrons between the atoms, as in an electride, count as an atom's unless the density has a maximum there.", "The values leave out spin–orbit coupling."], "values": {"mean_charges_e": {"Sc": 1.56, "P": -2.03, "Te": -1.44}, "charges_of_unlike_sites_e": {"Sc1": 1.5, "Sc2": 1.61, "Sc3": 1.54, "Te1": -1.38, "Te2": -1.5}, "mean_basin_volumes_Å3": {"Sc": 12.2, "P": 30.0, "Te": 37.4}}, "structure": {"cell": {"a": 4.036, "c": 51.207}, "sites": [["Sc", "3a", 0, 0, 0], ["Sc", "6c", 0, 0, 0.1917], ["Sc", "6c", 0, 0, 0.4018], ["P", "3b", 0, 0, 0.5], ["Te", "6c", 0, 0, 0.1031], ["Te", "6c", 0, 0, 0.299]], "relaxed_in": "r²SCAN", "starting_structure": "a calculated one, made by putting other elements into a structure from the Materials Project or the Crystallography Open Database and relaxing it with the learned potential PET-OMat"}, "ground_state": {"method": "r²SCAN", "program": "our DFT code", "energy_above_hull_meV_per_atom": 72, "magnetic_order": "none"}, "run_times": {"this_property": ["Our DFT code, r²SCAN single point with Bader charges (10 atoms, 400 k-points): 25 s on 4 vCPUs (AMD EPYC)."]}}